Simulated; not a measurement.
{"formula": "CuSbSe2", "space_group": "R3m", "property": "orbital make-up of the electronic states", "method": {"name": "r²SCAN+rVV10, with Löwdin's projections of the states", "program": "our DFT code", "known_error": "In our tests on 61 crystals, our DFT code and VASP agreed within 0.05 eV on a centre and 1 point on a share nine times in ten, but another choice of orbitals often changes a share by 10 to 60% of itself, and typically moves a centre by 0.1 eV, or by 0.3 for an early metal's d and 0.7 for a metal's p."}, "notes": ["Our DFT code projects the states on free atoms' orbitals, made orthogonal by Löwdin's method, and our own script averages over energy, so counts and shares are approximate.", "A shell's centre is the mean energy of the middle 80% of its filled states, over all its element's atoms, and its marks are the means around their 10% and 90% points. Its count includes its share of the bonds, so a formally empty shell has one too.", "Energies are from the Fermi level, and states are counted down to −12 eV, or −17 for Sb 5s, Sb 5p and Se 4p. A shell may have gaps between its marks, so its centre is a mean and needn't be a level. Weight in a distant band can pull a mark far out, and the centre too.", "Densities of states are of both spins, and are converged to about 5%, except beside narrow peaks and in dips. Those at the Fermi level are averaged over about 0.1 eV, so beside a steep edge they take in its tail.", "The rest of the states lies in shells that aren't named, such as most elements' outer s, or in no orbital, as between the atoms. Most metals' empty p shells aren't projected on, so their neighbours' counts and shares take in part of that weight.", "These states are calculated without spin–orbit coupling, which would split Sb 5p and Se 4p.", "The remaining notes are on the crystal's structure and ground state.", "r²SCAN+rVV10 puts Cu's and Ag's filled d levels too high, so such a compound's gap is typically 0.6 to 1.1 eV too narrow, and can close."], "caution": "The crystal's structure or ground state is in some doubt; see the notes after the results.", "structure": {"cell": {"a": 3.944, "c": 20.765}, "sites": [["Cu", "3a", 0, 0, 0], ["Sb", "3a", 0, 0, 0.2402], ["Se", "3a", 0, 0, 0.4955], ["Se", "3a", 0, 0, 0.6907]], "relaxed_in": "r²SCAN+rVV10", "starting_structure": "a calculated one from the Alexandria database"}, "values": {"filled_shells": {"Cu 3d": {"electrons_per_atom": 9.6, "centre_eV": -3.03, "lower_mark_eV": -4.5, "upper_mark_eV": -1.7}, "Sb 5s": {"electrons_per_atom": 1.9, "centre_eV": -9.01, "lower_mark_eV": -12.3, "upper_mark_eV": -1.9}, "Sb 5p": {"electrons_per_atom": 2.7, "centre_eV": null, "lower_mark_eV": null, "upper_mark_eV": -2.1}, "Se 4p": {"electrons_per_atom": 4.5, "centre_eV": -3.3, "lower_mark_eV": -6.0, "upper_mark_eV": -1.0}}, "states_at_the_fermi_level_per_eV_per_atom": 0.26, "mean_states_per_eV_per_atom_in_ranges_from_the_fermi_level": {"−1.5 to 0 eV": 0.54, "−0.3 to 0 eV": 0.2, "0 to 0.3 eV": 0.26, "0 to 1.5 eV": 0.33}, "shares_at_the_fermi_level_percent": {"Se 4p": 53, "Sb 5p": 21, "Cu 3d": 16, "Sb 5s": 1, "the rest": 9}, "states_at_the_fermi_level_per_eV_per_atom_of_its_element": {"Cu 3d": 0.16, "Sb 5s": 0.008, "Sb 5p": 0.22, "Se 4p": 0.28}}, "ground_state": {"method": "r²SCAN+rVV10", "program": "our DFT code", "energy_above_hull_meV_per_atom": 131, "magnetic_order": "none"}, "notes_on_the_results": {"notes": ["Part of Sb 5p lies far down, among the s bands, which pull its lower mark down to −9.9 eV, and can pull its centre too, which comes out at −4.39 eV, so neither is given as a value.", "Within 1.5 eV of the Fermi level the density of states, per eV and atom and averaged over about 0.1 eV, is highest (1.04) at −1.20 eV. It stays above half of that from −1.93 to −0.88 eV, which reaches beyond those 1.5 eV. Within 1.5 eV of the Fermi level it is lowest (0.13) at the upper end of that range.", "The remaining notes are on the crystal's structure and ground state.", "The crystal lies 131 meV per atom above another structure of this formula, one from the Materials Project in space group Pnma."]}, "run_times": {"this_property": ["Our DFT code, r²SCAN+rVV10 single point with density of states (4 atoms, 11×11×11 k-mesh, 19×19×19 k-mesh for the density of states): 14 s on 16 vCPUs (AMD EPYC)."]}}